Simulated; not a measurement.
{"material": "bilayer LuSBr", "family": "van der Waals bilayers", "design": {"layer": "LuSBr"}, "joint": "bilayer LuSBr", "method": "Two layers in vacuum, at 0 K, with their atoms and lattice relaxed in r²SCAN+rVV10 (PAW, 500 eV, and 700 eV for the lattice). They are also pressed up to 1.2 Å closer and relaxed again, and the lower minimum is kept. Stiffnesses are those between the layers' centres of mass, with each plane of atoms free to move as a whole, and that for shear is the mean of two directions. The parted layers keep the joint's lattice. Where a crystal has two unlike gaps that alternate, only one is calculated. What is given for one layer is the bottom one's, and the top one may differ. A gap under 0.05 eV is given as 0. None is given unless r²SCAN+rVV10's runs agree in each atom's moment and in the direct gap at the zone's centre, and HSE06 keeps the atoms' spins. No other stacking, magnetic order or charge-density wave is sought. The band gaps weren't checked against measurements.", "check_against_measurements": {"summary": "Against the shear modes of few-layer graphene, hBN and 18 stacks of chalcogenides, measured by Raman scattering or pump and probe, the mean shear stiffness was 38% off in a change between two of them, and it met the check's bar only without Bi₂Te₃ (Zhao et al., 2014), which had been set aside beforehand. It was too low in every case, and by 26 to 62% in the tellurides, among them MnBi₂Te₄ (Bartram et al., 2022), the only magnet or ternary, and one crystal's softer direction was threefold off (Froehlicher et al., 2017). Against breathing modes the normal stiffness was too low in 17 of 20 crystals, and most of its error is from Bi₂Te₃ and MnBi₂Te₄, whose measurements others contradict. The gap was 0.15 Å wider on average than 26 bulk crystals' (Crystallography Open Database), or 0.08 Å without the four whose outermost atoms are pnictogens. The work of separation missed its bar, and at 0.19 J/m² off in a change did no better than predicting none.", "properties": {"shear stiffness": {"bar": "met", "least_change_taken_as_resolved": "40%"}, "normal stiffness": {"bar": "missed, with an error in a change of 76% on all 20 crystals, against a bar of 28%, and 104% for predicting no change", "least_change_taken_as_resolved": "80%"}, "gap between the layers": {"bar": "missed, with an error in a change of 0.33 Å, against a bar of 0.15, and 0.64 for predicting no change", "least_change_taken_as_resolved": "0.35 Å"}}, "failed": {"work of separation": "an error in a change of 0.19 J/m², against a bar of 0.10 and 0.19 for predicting no change"}}, "start": "The layers began as they lie in a library's structure of the crystal, which a learned potential had relaxed, or had left as listed if it hardly moved it. Their gap began at 2.29 Å. Once relaxed, they were pressed 1.2 Å closer and relaxed again, which led to the same energy, within 0.002 J/m².", "spins": "The calculation has no spin polarisation.", "k_mesh": [14, 10], "values": {"normal_stiffness_GPa_per_nm": 24.6, "breathing_mode_per_cm": 17.3, "breathing_mode_share_of_rigid_motion": 1.0, "shear_stiffness_GPa_per_nm": 19.2, "shear_modes_per_cm": [14.9, 15.2], "gap_between_outermost_nuclei_angstrom": 2.016, "nearest_atoms": "Br–Br", "nearest_distance_angstrom": 3.85, "work_of_separation_J_per_m2": 0.209, "rigid_pull_angstrom_and_J_per_m2": [[-0.3635, 0.024], [-0.1835, 0.0053], [-0.0035, 0.0], [0.1765, 0.0038], [0.3565, 0.0135], [0.5365, 0.0268], [0.7165, 0.0419], [0.8965, 0.0577], [1.0765, 0.0732]], "one_layer_as_it_lies_in_the_joint": {"method": "HSE06 plus r²SCAN+rVV10's spin–orbit shift", "band_gap_eV": 3.92}, "bilayer": {"method": "HSE06 plus r²SCAN+rVV10's spin–orbit shift", "band_gap_eV": 3.81}}, "structure_before_relaxing": {"lattice_angstrom": [[3.9732, 0.0, 0.0], [0.0, 5.3077, 0.0], [0.0, 0.0, 29.16]], "symbols": ["Lu", "Lu", "S", "S", "Br", "Br", "Lu", "Lu", "S", "S", "Br", "Br"], "positions_angstrom": [[0.0, 0.0, 11.511], [1.987, 2.654, 9.358], [1.987, 0.0, 9.711], [0.0, 2.654, 11.158], [1.987, 0.0, 13.437], [0.0, 2.654, 7.433], [0.0, 0.0, 19.802], [1.987, 2.654, 17.649], [1.987, 0.0, 18.002], [0.0, 2.654, 19.449], [1.987, 0.0, 21.727], [0.0, 2.654, 15.723]], "layer": [0, 0, 0, 0, 0, 0, 1, 1, 1, 1, 1, 1]}, "structure": {"lattice_angstrom": [[3.9205, 0.0, 0.0], [0.0, 5.2514, 0.0], [0.0, 0.0, 29.16]], "symbols": ["Lu", "Lu", "S", "S", "Br", "Br", "Lu", "Lu", "S", "S", "Br", "Br"], "positions_angstrom": [[0.0, 0.0, 11.654], [1.96, 2.626, 9.472], [1.96, 0.0, 9.833], [0.0, 2.626, 11.296], [1.96, 0.0, 13.574], [0.0, 2.626, 7.546], [0.0, 0.0, 19.691], [1.96, 2.626, 17.51], [1.96, 0.0, 17.867], [0.0, 2.626, 19.331], [1.96, 0.0, 21.618], [0.0, 2.626, 15.59]], "layer": [0, 0, 0, 0, 0, 0, 1, 1, 1, 1, 1, 1]}, "run_times": ["r²SCAN+rVV10 relaxation of the lattice in the DFT code, 2 runs (12 atoms): 56 to 71 s each on 32 vCPUs (AMD EPYC).", "r²SCAN+rVV10 relaxation, 3 runs (6 to 12 atoms): 16 to 41 s each on 32 vCPUs (AMD EPYC, Intel Xeon).", "r²SCAN+rVV10 single points, 7 runs (12 atoms): 26 to 176 s each on 32 vCPUs (AMD EPYC, Intel Xeon).", "r²SCAN+rVV10, also with spin–orbit coupling, and HSE06 band edges, 2 runs (6 to 12 atoms): 60 to 255 s each on 16 vCPUs (AMD EPYC, Intel Xeon)."]}